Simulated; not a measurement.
{"formula": "SrSn8", "space_group": "I4/mmm", "property": "Bader charges", "method": {"name": "r²SCAN, with Bader's analysis of the density", "program": "our DFT code", "known_error": "In our tests on over 100 crystals, our DFT code's and VASP's mean charges of an element differed by 0.01 e in the median, and by about 0.3 e at most, in perchlorates, where our DFT code's match a calculation with all the electrons."}, "notes": ["Sites are numbered by element in the order of the structure's list, and are given only where an element's atoms differ by 0.05 e or more.", "A Bader charge is not an oxidation state: in a salt it's usually smaller, and in an alloy it also counts how the atoms share the space.", "Our own script averages the atoms' charges, and gives any maximum of the density on a bond between two like atoms of a non-metal or metalloid to those atoms.", "Electrons between the atoms, as in an electride, count as an atom's unless the density has a maximum there.", "The values leave out spin–orbit coupling.", "The remaining notes are on the crystal's structure and ground state.", "r²SCAN puts grey tin, the reference for Sn, about 0.1 eV per atom too far below white tin, the metal (against the real difference in Mehl et al., arXiv:2010.07168). So a metal's formation energy can be about 0.1 eV too high for each Sn atom, as our fit to measured intermetallics also finds, with a wide scatter. That changes its energy above the hull only where elemental Sn is a competing phase."], "caution": "The crystal's structure or ground state is in some doubt; see the notes after the results.", "values": {"mean_charges_e": {"Sr": 1.36, "Sn": -0.17}, "charges_of_unlike_sites_e": {"Sn1": -0.27, "Sn2": -0.07}, "mean_basin_volumes_Å3": {"Sr": 21.1, "Sn": 29.6}}, "structure": {"cell": {"a": 11.093, "c": 4.196}, "sites": [["Sr", "2a", 0, 0, 0], ["Sn", "8h", 0.318, 0.318, 0], ["Sn", "8i", 0.3403, 0, 0]], "relaxed_in": "r²SCAN", "starting_structure": "a calculated one from the Alexandria database"}, "ground_state": {"method": "r²SCAN", "program": "our DFT code", "energy_above_hull_meV_per_atom": 215, "magnetic_order": "none"}, "notes_on_the_results": {"notes": ["The remaining notes are on the crystal's structure and ground state.", "The crystal's relaxation moved far from the starting structure."]}, "run_times": {"this_property": ["Our DFT code, r²SCAN single point with Bader charges (9 atoms, 375 k-points): 28 s on 4 vCPUs (Intel Xeon)."]}}